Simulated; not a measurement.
{"formula": "Ba3ZrOs2O9", "space_group": "P6_3/mmc", "property": "electric field gradients and quadrupole couplings", "method": {"name": "r²SCAN", "program": "dft", "known_error": "In our tests on 74 crystals, none a known magnet or with a U, 83 quadrupole couplings lay typically 10% from the measured ones, but small ones can be far off, and in four salts with nearly degenerate d orbitals Fe's Mössbauer splittings were mostly 1.6 to 3 times too large."}, "notes": ["The gradients are for atoms at rest. Vzz is the tensor's principal value of largest size. A coupling is the size of eQVzz/h, for the isotope's tabulated quadrupole moment Q (Stone, IAEA, INDC(NDS)-0833, 2021). A site's number counts its element's sites in the structure's order. The gradients are calculated with harder PAW data than usual, which can change the gradients at elements other than Os by about a tenth.", "Spin–orbit coupling is left out, which can move the gradients at and beside Os. In our tests it moved some heavy elements' by next to nothing, and Bi's in Bi₂Se₃ by over half.", "The gradients are those of the magnetic state, whose order, uneven filling of the orbitals or slight distortion can give a site a gradient or an asymmetry that the structure's symmetry forbids. Where it makes a site's atoms differ, the largest is given. An NQR line leaves out the hyperfine field of that order, which would split it.", "The remaining notes are on the crystal's structure and ground state.", "Without a U, r²SCAN can turn an insulating oxide or halide with moments into a metal.", "The magnetic orders were compared without spin–orbit coupling, which is strong on Os, and can change which is lowest.", "r²SCAN can give a metal moments that are too large, or that the real one lacks, and can choose the wrong order."], "caution": "Some of these results are doubtful; see the notes after them.", "structure": {"cell": {"a": 5.815, "c": 14.321}, "sites": [["Ba", "2b", 0, 0, 0.25], ["Ba", "4f", "1/3", "2/3", 0.0953], ["Zr", "2a", 0, 0, 0], ["Os", "4f", "1/3", "2/3", 0.6629], ["O", "6h", 0.5073, 0.0146, 0.25], ["O", "12k", 0.1705, 0.341, 0.5834]], "relaxed_in": "r²SCAN", "starting_structure": "a guess, made by putting other elements into another crystal's structure, and relaxing or resizing it with learned potentials"}, "values": {"sites": {"Ba1": {"Vzz_1e21_V_per_m2": 3.34, "asymmetry": 0.0, "isotope": "137Ba", "quadrupole_coupling_size_MHz": 19.0, "highest_NQR_line_MHz": 9.52}, "Ba2": {"Vzz_1e21_V_per_m2": 1.66, "asymmetry": 0.0, "isotope": "137Ba", "quadrupole_coupling_size_MHz": 9.49, "highest_NQR_line_MHz": 4.74}, "Zr": {"Vzz_1e21_V_per_m2": 1.69, "asymmetry": 0.0, "isotope": "91Zr", "quadrupole_coupling_size_MHz": 7.19, "highest_NQR_line_MHz": 2.16}, "O1": {"Vzz_1e21_V_per_m2": -6.9, "asymmetry": 0.15, "isotope": "17O", "quadrupole_coupling_size_MHz": 4.27, "highest_NQR_line_MHz": 1.28}, "O2": {"Vzz_1e21_V_per_m2": 5.34, "asymmetry": 0.07, "isotope": "17O", "quadrupole_coupling_size_MHz": 3.3, "highest_NQR_line_MHz": 0.99}}}, "ground_state": {"method": "r²SCAN", "program": "dft", "energy_above_hull_meV_per_atom": 12, "magnetic_order": "antiferromagnetic", "kind_of_order_is_decided_in_this_method": false}, "notes_on_the_results": {"notes": ["By Löwdin's projections, Os's d orbitals hold 6.08 electrons, and dxy + dx²−y² − (dxz + dyz)/2 − dz² is +0.30, with z along the axis of Vzz. These counts move charge from anions to cations, so they compare only between sites with like neighbours, and to about 0.03 electron. A positive imbalance makes Vzz more positive, but uneven p orbitals, which aren't counted, often outweigh it.", "At Ba1, Ba2, Zr, O1 and O2, a coarser mesh of k-points may change the gradient by up to a quarter, or by 0.04 × 10²¹ V/m² where it is small.", "The remaining notes are on the crystal's structure and ground state.", "The magnetic order is undecided, since the lowest states are too close to rank with confidence.", "The Os ions lie on a symmetry axis and, by a rough count from the net moment, may have their d level partly filled. Uniform strains that split it led to no clearly lower state, but no run started from a Jahn–Teller distortion that alternates from ion to ion. So r²SCAN could have missed a gap that needs such a distortion, or an order of the orbitals or charges.", "Spin–orbit coupling takes the ground state's density of states at the Fermi level from 0.45 to 0.30 per eV per atom.", "By the formula's charges, its Os has four 5d electrons, and in an octahedron spin–orbit coupling usually leaves such an ion with no moment (J = 0). So the real crystal may well have no moments on Os, and no order of them. In our tests K₂OsBr₆ and Ba₂YIrO₆ kept their moments even with the coupling, though both are really non-magnetic (Warzanowski et al., doi:10.1103/PhysRevB.108.125120, 2023; and Hammerath et al., arXiv:1707.06027, 2017)."]}, "run_times": {"this_property": ["r²SCAN single point with electric field gradients, 2 runs (30 atoms, spin-polarised, 800 eV cutoff): 2.9 min (324 k-points) and 8.1 min (147 k-points) on 16 vCPUs (Intel Xeon).", "r²SCAN single point (30 atoms, 400 k-points, spin-polarised): 78 s on 16 vCPUs (AMD EPYC).", "Together these used 3.3 vCPU-hours."]}}